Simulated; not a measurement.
{"material": "amorphous SiO₂/largely crystalline HfO₂ with an oxide layer of 50% B and 50% Zr", "family": "dipole layers between amorphous silica and largely crystalline hafnia", "design": {"dopant": "B", "codopant": "Zr", "share": 50}, "added_cations_1e14_per_cm2": {"B": 3.63, "Zr": 3.63}, "method": "Learned potentials made this structure. NEP89 quenched the two films, and PET-MAD relaxed them, and then, with every mass set to 25 u, melted the middle of the stack at 5000 K, held it at 3200 K for 4.5 ps, cooled it to 1400 K in 9 ps and then to 100 K, and relaxed it. r²SCAN at 500 eV (PAW, Γ point, dipole correction) then relaxed it for up to 12 steps, towards 0.12 eV/Å. Atoms tagged 0 stayed where the potentials put them, and those tagged 2 moved as one body. The undoped stacks' and crystalline oxides' values were calculated beforehand in the DFT code, with the same PAW files. A threshold shift is the vacuum step of a blank, which is the same stack with a layer of HfO₂, less this stack's.", "check_against_measurements": "This method missed its check: for six elements, differences between mean shifts were 0.32 V off, where 0.25 was allowed and predicting no change gives 0.44. That supports a large change's direction, and not its size. The other quantities are unchecked. No measured shift was compared for B. No measured shift was compared for Zr.", "limits": "There is no silicon channel, gate metal or fixed charge, and the layer was put at the interface by hand. The potentials have no explicit long-range electrostatics. PET-MAD's energies favour large dipoles more than r²SCAN's do, so it probably exaggerates differences between layers. The slab's free faces can set its gap. The melt's height is fixed by an assumed volume for each oxide, which the added thickness mostly repeats.", "note": "This is one small glass. Its step scatters from glass to glass by 0.6 to 1.2 V, depending on the layer, so only the mean of many is a prediction. A state's shares are as the DFT code divides it among the atoms, and another division would give other shares.", "zero_of_the_shifts": "The blank only adds HfO₂ to HfO₂, which should shift nothing, yet its vacuum step lies 0.26 ± 0.05 V from that of the stack with no layer, for an unknown cause. So the zero of these shifts is unsure by about that much, and those from the blank were mostly more negative than the measured ones. This layer's mean shift is negative from the blank and positive from the stack with no layer, so the calculation doesn't show which way it moves a threshold.", "threshold_shift_of_all_cells_V": {"mean": -0.126, "standard_error": 0.064, "cells": 127, "mean_from_the_stack_with_no_layer": 0.138}, "r2SCAN": {"vacuum_step_hafnia_less_silica_eV": -2.226, "slab_gap_eV": 3.948, "highest_filled_state_shares": {"Si": 0.01, "O": 0.94, "Hf": 0.02, "B": 0.01, "Zr": 0.03}, "lowest_empty_state_shares": {"Si": 0.0, "O": 0.4, "Hf": 0.59, "B": 0.0, "Zr": 0.01}, "threshold_shift_V": 0.853, "largest_force_left_eV_per_angstrom": 0.118, "dopants": {"B": {"effective_coordination_number": 2.94, "oxygen_bond_angstrom": 1.369, "share_of_its_oxygens_on_Si": 0.17, "share_of_its_oxygens_on_Hf": 0.67}, "Zr": {"effective_coordination_number": 4.52, "oxygen_bond_angstrom": 2.045, "share_of_its_oxygens_on_Si": 0.42, "share_of_its_oxygens_on_Hf": 0.63}}, "Si_O_Si_bridges": 39, "oxygens_on_one_Si": 18, "O_O_bonds": 0}, "structure_from_the_learned_potentials": {"cell_angstrom": [10.5, 10.5, 29.0], "elements": "Si Si Si O Si O Si O O O O Si Si Si Si O O Si O Si Si O O Si O Si O O Si O O Si O Si O Si Si O Si Si Si O O O O O O O O Si O O O O Si O O O O O O O O O O O O O O O O O O Hf Hf O O O O O O O O O Hf O O O O O O O O Hf O O O Hf O Hf O O Hf O Hf Hf Hf O O O Hf O O Hf Hf O O Hf O O Hf Hf O O O Hf Hf O O Hf Hf O Hf O O O O Hf Hf O O Hf O O O B Zr O O O B O Zr O O O B Zr Zr O O O O O B O", "tags": "1011110001110111010111011010011010000100011100000101010010010000010101112111121121112221222121112212112211222222221122221121211112112121121212211111111111111111111111", "positions_angstrom": [[4.915, 8.348, 12.694], [4.583, 10.281, 6.159], [4.522, 6.156, 10.585], [2.12, 7.419, 13.462], [2.683, 8.497, 14.451], [8.192, 4.007, 10.135], [7.96, 3.932, 8.545], [3.571, 0.845, 5.402], [2.392, 4.998, 7.664], [6.823, 0.11, 13.149], [5.754, 6.78, 9.725], [8.51, 8.524, 16.992], [2.43, 1.911, 5.918], [3.768, 0.591, 11.41], [4.292, 3.106, 10.425], [3.199, 0.516, 9.889], [4.439, 0.126, 7.762], [1.415, 3.803, 11.344], [9.932, 1.533, 7.418], [9.266, 5.014, 10.822], [9.438, 10.155, 10.896], [4.43, 6.979, 11.987], [4.771, 2.489, 8.94], [1.088, 1.153, 18.938], [4.852, 4.563, 10.803], [3.667, 1.329, 8.564], [3.194, 6.329, 9.714], [2.744, 3.464, 5.49], [8.448, 7.494, 6.716], [6.066, 10.34, 18.321], [0.64, 2.971, 12.557], [3.612, 7.319, 6.446], [2.628, 3.138, 10.454], [7.721, 10.218, 5.978], [0.664, 5.128, 5.798], [2.115, 6.365, 8.495], [6.062, 6.389, 8.185], [10.276, 0.218, 12.161], [2.249, 4.91, 6.039], [8.604, 1.15, 8.271], [9.87, 1.815, 5.814], [2.146, 5.003, 12.109], [4.365, 8.457, 14.313], [8.981, 6.506, 10.24], [9.361, 3.34, 5.477], [0.924, 1.578, 5.349], [7.606, 2.42, 8.086], [9.434, 7.773, 7.994], [8.337, 8.736, 5.676], [9.962, 7.517, 9.467], [4.711, 6.505, 7.325], [4.78, 1.894, 11.432], [7.852, 10.403, 7.591], [10.238, 8.928, 10.196], [9.651, 4.77, 6.22], [9.295, 4.494, 7.793], [0.786, 6.655, 9.281], [6.132, 10.405, 5.633], [3.072, 6.178, 5.39], [5.13, 2.719, 14.244], [4.128, 8.732, 5.86], [7.008, 7.414, 7.41], [8.808, 6.131, 5.886], [6.715, 4.896, 8.175], [2.352, 7.602, 7.456], [6.512, 8.335, 12.705], [8.712, 0.802, 5.234], [4.364, 9.662, 11.903], [2.51, 1.845, 7.546], [9.064, 0.79, 9.784], [7.271, 8.736, 16.007], [0.211, 4.343, 10.418], [8.648, 1.681, 23.692], [6.085, 6.666, 19.331], [1.779, 10.097, 16.552], [1.584, 4.184, 18.933], [6.423, 8.461, 20.175], [8.618, 3.432, 21.738], [4.337, 4.978, 14.192], [5.898, 0.767, 16.071], [0.963, 8.667, 23.765], [8.099, 7.406, 18.189], [2.215, 10.023, 14.402], [2.326, 5.339, 16.295], [4.772, 5.17, 22.222], [8.651, 8.674, 23.701], [8.615, 10.421, 21.746], [0.697, 7.033, 18.419], [5.892, 3.423, 21.925], [3.402, 1.674, 23.704], [8.621, 6.932, 21.736], [9.979, 4.893, 17.323], [0.648, 6.926, 21.936], [3.309, 3.614, 19.636], [2.172, 8.097, 15.98], [7.714, 1.458, 19.601], [3.403, 8.665, 23.692], [7.362, 6.923, 23.318], [2.623, 1.549, 19.3], [10.028, 5.178, 22.223], [9.529, 8.81, 20.167], [8.558, 3.162, 17.776], [7.356, 3.427, 23.318], [3.369, 6.903, 21.744], [7.757, 9.884, 19.859], [4.377, 1.288, 17.862], [10.028, 8.673, 22.235], [3.362, 10.426, 21.747], [3.363, 3.414, 21.738], [3.401, 5.161, 23.698], [10.028, 1.675, 22.23], [0.961, 1.676, 23.76], [0.958, 5.175, 23.756], [7.359, 10.425, 23.326], [9.61, 6.969, 19.464], [5.318, 7.34, 17.674], [0.64, 3.425, 21.939], [2.113, 10.421, 23.335], [6.212, 8.671, 23.75], [0.641, 10.422, 21.952], [6.664, 3.195, 19.705], [6.776, 1.684, 14.249], [6.207, 5.174, 23.747], [8.366, 4.318, 15.62], [8.648, 5.182, 23.689], [10.196, 3.562, 19.058], [9.497, 4.034, 13.91], [8.476, 1.345, 15.66], [9.835, 8.036, 16.262], [2.111, 6.917, 23.329], [7.441, 1.193, 17.411], [9.917, 5.144, 20.186], [4.771, 1.675, 22.228], [7.286, 5.091, 19.417], [6.209, 1.68, 23.751], [10.496, 1.724, 20.033], [6.086, 2.617, 17.877], [4.779, 8.669, 22.225], [0.704, 6.529, 16.5], [5.887, 10.424, 21.941], [0.391, 5.396, 14.697], [2.112, 3.421, 23.327], [5.894, 6.919, 21.927], [0.042, 2.487, 15.029], [4.728, 5.098, 20.006], [8.887, 4.16, 16.821], [0.992, 1.082, 13.415], [3.75, 3.321, 17.684], [8.597, 9.942, 17.899], [2.763, 1.368, 16.475], [4.17, 3.645, 14.351], [8.072, 9.496, 11.441], [2.06, 3.348, 16.567], [0.094, 0.256, 15.452], [9.112, 5.168, 12.394], [0.604, 2.182, 17.694], [9.842, 1.378, 15.483], [5.397, 9.013, 16.633], [2.393, 5.472, 13.965], [2.793, 3.289, 14.602], [3.704, 9.844, 17.343], [2.559, 1.011, 12.348], [4.892, 2.136, 19.997], [8.145, 2.702, 13.363], [7.176, 9.513, 12.444], [0.975, 10.173, 18.371]]}, "structure_after_r2SCAN": {"cell_angstrom": [10.5, 10.5, 29.0], "elements": "Si Si Si O Si O Si O O O O Si Si Si Si O O Si O Si Si O O Si O Si O O Si O O Si O Si O Si Si O Si Si Si O O O O O O O O Si O O O O Si O O O O O O O O O O O O O O O O O O Hf Hf O O O O O O O O O Hf O O O O O O O O Hf O O O Hf O Hf O O Hf O Hf Hf Hf O O O Hf O O Hf Hf O O Hf O O Hf Hf O O O Hf Hf O O Hf Hf O Hf O O O O Hf Hf O O Hf O O O B Zr O O O B O Zr O O O B Zr Zr O O O O O B O", "tags": "1011110001110111010111011010011010000100011100000101010010010000010101112111121121112221222121112212112211222222221122221121211112112121121212211111111111111111111111", "positions_angstrom": [[4.897, 8.343, 12.708], [4.583, 10.281, 6.159], [4.519, 6.157, 10.585], [2.064, 7.412, 13.511], [2.664, 8.479, 14.488], [8.184, 3.989, 10.141], [7.96, 3.932, 8.545], [3.571, 0.845, 5.402], [2.392, 4.998, 7.664], [6.769, 0.091, 13.308], [5.751, 6.783, 9.725], [8.51, 8.546, 17.107], [2.43, 1.911, 5.918], [3.767, 0.596, 11.423], [4.289, 3.106, 10.432], [3.194, 0.529, 9.901], [4.439, 0.126, 7.762], [1.403, 3.807, 11.38], [9.932, 1.533, 7.418], [9.255, 4.992, 10.835], [9.405, 10.171, 10.92], [4.418, 6.983, 11.987], [4.771, 2.489, 8.94], [1.095, 1.103, 19.015], [4.848, 4.564, 10.811], [3.667, 1.329, 8.564], [3.188, 6.318, 9.721], [2.744, 3.464, 5.49], [8.448, 7.494, 6.716], [6.073, 10.288, 18.427], [0.64, 2.974, 12.607], [3.612, 7.319, 6.446], [2.625, 3.147, 10.505], [7.721, 10.218, 5.978], [0.664, 5.128, 5.798], [2.115, 6.365, 8.495], [6.062, 6.389, 8.185], [10.283, 0.234, 12.172], [2.249, 4.91, 6.039], [8.604, 1.15, 8.271], [9.87, 1.815, 5.814], [2.108, 5.019, 12.154], [4.336, 8.434, 14.325], [8.976, 6.483, 10.252], [9.361, 3.34, 5.477], [0.924, 1.578, 5.349], [7.606, 2.42, 8.086], [9.434, 7.773, 7.994], [8.337, 8.736, 5.676], [9.946, 7.504, 9.474], [4.711, 6.505, 7.325], [4.779, 1.897, 11.446], [7.852, 10.403, 7.591], [10.166, 8.908, 10.242], [9.651, 4.77, 6.22], [9.295, 4.494, 7.793], [0.789, 6.668, 9.289], [6.132, 10.405, 5.633], [3.072, 6.178, 5.39], [5.083, 2.732, 14.314], [4.128, 8.732, 5.86], [7.008, 7.414, 7.41], [8.808, 6.131, 5.886], [6.715, 4.896, 8.175], [2.352, 7.602, 7.456], [6.496, 8.341, 12.74], [8.712, 0.802, 5.234], [4.365, 9.666, 11.918], [2.51, 1.845, 7.546], [9.058, 0.791, 9.788], [7.26, 8.792, 16.137], [0.204, 4.33, 10.442], [8.648, 1.612, 23.813], [6.065, 6.63, 19.462], [1.782, 10.08, 16.601], [1.61, 4.131, 19.066], [6.382, 8.424, 20.307], [8.617, 3.363, 21.858], [4.26, 4.99, 14.251], [5.867, 0.813, 16.218], [0.963, 8.598, 23.886], [8.06, 7.43, 18.289], [2.2, 10.007, 14.456], [2.285, 5.311, 16.389], [4.772, 5.101, 22.342], [8.651, 8.605, 23.822], [8.615, 10.352, 21.866], [0.609, 6.977, 18.538], [5.892, 3.354, 22.046], [3.402, 1.605, 23.825], [8.62, 6.863, 21.857], [9.978, 4.843, 17.435], [0.647, 6.857, 22.057], [3.327, 3.54, 19.749], [2.169, 8.074, 16.029], [7.692, 1.418, 19.745], [3.403, 8.596, 23.813], [7.361, 6.854, 23.439], [2.631, 1.492, 19.387], [10.027, 5.109, 22.344], [9.492, 8.728, 20.286], [8.571, 3.107, 17.899], [7.356, 3.358, 23.439], [3.368, 6.834, 21.865], [7.735, 9.846, 19.969], [4.394, 1.253, 17.945], [10.028, 8.604, 22.356], [3.362, 10.358, 21.868], [3.363, 3.345, 21.859], [3.401, 5.092, 23.819], [10.028, 1.606, 22.351], [0.961, 1.607, 23.881], [0.958, 5.106, 23.877], [7.359, 10.356, 23.447], [9.523, 6.886, 19.582], [5.289, 7.313, 17.812], [0.64, 3.356, 22.06], [2.112, 10.352, 23.456], [6.212, 8.602, 23.87], [0.641, 10.354, 22.073], [6.672, 3.182, 19.837], [6.726, 1.684, 14.368], [6.206, 5.105, 23.868], [8.349, 4.265, 15.742], [8.648, 5.113, 23.809], [10.224, 3.521, 19.169], [9.444, 4.03, 13.985], [8.454, 1.317, 15.758], [9.822, 8.034, 16.364], [2.111, 6.848, 23.449], [7.444, 1.18, 17.525], [9.949, 5.08, 20.314], [4.771, 1.606, 22.348], [7.342, 5.109, 19.546], [6.209, 1.611, 23.872], [10.516, 1.669, 20.126], [6.104, 2.613, 18.024], [4.779, 8.6, 22.346], [0.675, 6.507, 16.614], [5.887, 10.355, 22.062], [0.334, 5.404, 14.797], [2.112, 3.352, 23.447], [5.893, 6.85, 22.048], [-0.002, 2.471, 15.067], [4.781, 5.004, 20.124], [8.885, 4.108, 16.936], [0.992, 1.08, 13.441], [3.751, 3.278, 17.789], [8.618, 9.95, 18.025], [2.773, 1.34, 16.54], [4.114, 3.653, 14.411], [8.021, 9.613, 11.521], [2.077, 3.316, 16.662], [0.086, 0.252, 15.537], [9.104, 5.114, 12.417], [0.624, 2.151, 17.782], [9.816, 1.364, 15.545], [5.377, 8.953, 16.75], [2.31, 5.467, 14.012], [2.743, 3.28, 14.678], [3.709, 9.825, 17.429], [2.566, 0.999, 12.386], [4.9, 2.084, 20.112], [8.106, 2.681, 13.476], [7.137, 9.544, 12.531], [0.988, 10.135, 18.423]]}, "run_times": ["melt and quench of 2 cells with the learned potential PET-MAD, 64 runs (166 atoms): 2,030 to 6,661 s each on 4 vCPUs (AMD EPYC, Intel Xeon).", "r²SCAN relaxation, 127 runs (166 atoms): 93 to 760 s each on 16 vCPUs (AMD EPYC, Intel Xeon).", "HSE06 single point, 4 runs (166 atoms): 392 to 608 s each on 16 vCPUs (AMD EPYC)."]}